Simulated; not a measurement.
{"formula": "Mg4RhGa", "space_group": "I4/mcm", "property": "plasma frequency and Fermi velocity", "method": {"name": "r²SCAN", "program": "The DFT code and BoltzTraP2 26.3.1", "known_error": "In our tests on 28 metals, its plasma frequencies missed the measured ones by 13% in the median and were mostly too high, most of all in the magnets Fe and FeSn, at 1.7 and 2.6 times the measured."}, "notes": ["BoltzTraP2 interpolated the bands from 1452 irreducible k-points. The sums over the Fermi surface are at 300 K, without spin–orbit coupling. The plasma frequency is Drude's, unscreened. All electrons are taken to have one mean free path λ, which isn't calculated. Correlations that make electrons heavier are left out."], "structure": {"cell": {"a": 6.51, "c": 10.872}, "sites": [["Mg", "16l", 0.1726, 0.6726, 0.1377], ["Rh", "4a", 0, 0, 0.25], ["Ga", "4c", 0, 0, 0]], "relaxed_in": "r²SCAN", "starting_structure": "a calculated one from the Alexandria database"}, "values": {"plasma_frequency_eV": 5.17, "rms_fermi_velocity_1e5_m_per_s": 7.7, "resistivity_times_mean_free_path_1e-16_ohm_m2": 14.9, "lowest_plasma_frequency_eV": 4.93, "highest_plasma_frequency_eV": 5.29, "resistivity_times_mean_free_path_along_best_axis_1e-16_ohm_m2": 14.5, "resistivity_times_mean_free_path_along_worst_axis_1e-16_ohm_m2": 15.9}, "ground_state": {"method": "r²SCAN", "program": "dft", "energy_above_hull_meV_per_atom": 66, "magnetic_order": "none"}, "notes_on_the_results": {"notes": ["The plasma frequency is 5.29 eV in the ab plane and 4.93 along c, with a root mean square of 5.17. On their own k-mesh, these sums have 0.33 states per eV and atom at the Fermi level.", "The resistivity times λ is 14.5 × 10⁻¹⁶ Ω m² in the ab plane and 15.9 along c, with a harmonic mean of 14.9."]}, "run_times": {"this_property": ["r²SCAN single point with band energies (12 atoms, 200 k-points, bands at 40 k-points): 28 s on 4 vCPUs (Intel Xeon).", "r²SCAN single point with band energies, 8 runs (12 atoms, 200 k-points): from 10 s (bands at 89 k-points) to 52 s (bands at 320 k-points) on 16 vCPUs, summing to 3.1 min.", "BoltzTraP2, band interpolation and Boltzmann transport, 5 runs (12 atoms, 7 bands): from 6 s (40 irreducible k-points) to 17 s (1,452 irreducible k-points) on 4 vCPUs (Intel Xeon), summing to 46 s.", "Together these used 55 vCPU-minutes."]}}